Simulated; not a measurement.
{"formula": "C2H6CdO6", "space_group": "P2_1/c", "property": "surface energy and band edges", "of": {"face": "(0 0 1)", "termination": "HO, with half a plane of H at 0.30 Å, H at 0.42 Å and CO at 0.74 Å beneath it as cut"}, "method": {"name": "r²SCAN+rVV10 on a slab, with HSE06 for the band edges that are marked so", "program": "dft", "known_error": "In our tests on ten faces, ionisation energies were on average 0.4 eV off in HSE06 and 0.8 in r²SCAN, and up to 1.1 and 1.7 too low (MgO), and seven faces' affinities 0.3 and 0.4 eV off on average, and up to 0.9 and 1.2; the surface energy is untested."}, "notes": ["The band edges are the crystal's own, and leave out the face's states in the gap.", "The cut isn't flat, but goes round some atoms.", "The slab is bare and stoichiometric. A learned potential (PET-OMat) chose its cut and starting positions, from which r²SCAN+rVV10 relaxed it, with its middle held. A reconstruction may have been missed.", "The remaining notes are on the crystal's structure and ground state.", "The gap in r²SCAN+rVV10 is typically 20 to 30% too narrow, by our tests."], "structure": {"cell": {"a": 8.921, "b": 7.208, "c": 9.662, "beta": 97.39}, "sites": [["Cd", "2a", 0, 0, 0], ["Cd", "2d", 0.5, 0, 0.5], ["H", "4e", 0.0493, 0.1508, 0.2792], ["H", "4e", 0.1679, 0.0402, 0.6253], ["H", "4e", 0.2095, 0.1002, 0.2335], ["H", "4e", 0.2606, 0.6323, 0.4482], ["H", "4e", 0.3, 0.0783, 0.9763], ["H", "4e", 0.4157, 0.7655, 0.7539], ["C", "4e", 0.1647, 0.5977, 0.076], ["C", "4e", 0.4744, 0.1774, 0.2012], ["O", "4e", 0.0545, 0.7012, 0.0909], ["O", "4e", 0.1061, 0.1378, 0.1987], ["O", "4e", 0.2309, 0.5051, 0.4182], ["O", "4e", 0.2716, 0.6425, 0.0085], ["O", "4e", 0.4069, 0.0702, 0.275], ["O", "4e", 0.4228, 0.2242, 0.0786]], "relaxed_in": "r²SCAN+rVV10", "starting_structure": "a calculated one from the Materials Project", "slab": {"atoms": 180, "thickness_A": 28.7, "surface_cell": {"a": 7.21, "b": 8.92, "gamma": 90.0}}}, "values": {"surface_energy_J_per_m2": 0.33, "ionisation_energy_eV": 7.22, "electron_affinity_eV": 1.99, "ionisation_energy_hse06_eV": 8.09, "electron_affinity_hse06_eV": 1.53, "gap_at_face_eV": 4.96, "filled_surface_states_above_valence_top_eV": 0.27, "tensile_surface_stress_averaged_over_directions_N_per_m": 0.2, "outer_atoms_move_out_from_slab_middle_A": {"H": 0.02, "O": 0.01}}, "ground_state": {"method": "r²SCAN+rVV10", "program": "dft", "energy_above_hull_meV_per_atom": 91, "magnetic_order": "none"}, "notes_on_the_results": {"notes": ["The cut breaks 3.1 Cd–O (2.28 Å) bonds per nm², besides 3.1 H···O (1.69 Å) hydrogen bonds, for the two new faces together."]}, "run_times": {"this_property": ["The learned potential PET-OMat, first guess at the structure, which DFT may not use (60 atoms): 15 s on 4 vCPUs (Intel Xeon).", "The learned potential PET-OMat, screening and relaxations of candidate slabs, 4 runs: from 9.8 min (at most 128 atoms, 1 face) to 22 min (at most 200 atoms, 5 faces) on 16 vCPUs, summing to 61 min.", "r²SCAN+rVV10 relaxation in a fixed cell, 7 runs (cell with vacuum): from 57 s (120 atoms, 6 k-points, 9 steps) to 2.9 min (120 atoms, 4 k-points, 25 steps) on 16 vCPUs, summing to 12 min.", "r²SCAN+rVV10 single point, 14 runs: from 8 s (60 atoms, 3×3×3 k-mesh) to 66 s (180 atoms, 9 k-points, cell with vacuum) on 16 vCPUs, summing to 7.7 min.", "r²SCAN+rVV10 single point with band energies, 5 runs: from 7 s (60 atoms, 12 k-points, bands at 1 k-point) to 5.8 min (180 atoms, 9 k-points, bands at 16 k-points, cell with vacuum) on 16 vCPUs, summing to 10 min.", "HSE06 single point with band energies (60 atoms, 12 k-points, bands at 3 k-points): 34 s on 16 vCPUs (AMD EPYC).", "HSE06 single point, 3 runs (120 atoms, 4 k-points, cell with vacuum): 94 s to 1.7 min each on 16 vCPUs (AMD EPYC), summing to 4.9 min.", "Together these used 26 vCPU-hours.", "These runs were for 4 cuts of its faces together."]}}